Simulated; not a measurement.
{"formula": "Ca3Ga4O9", "space_group": "Cmm2", "property": "spontaneous polarisation and its reversal", "method": {"name": "r²SCAN, by the Berry phase along a path from a relaxed non-polar structure, at 0 K", "program": "The DFT code, with our own scripts for that structure, the path, the branch and the barrier", "known_error": "In our tests on 22 ferroelectric phases, the polarisation at 0 K was typically 28% from the one measured at finite temperature and usually too high, by half or more in all five with barriers under 5 meV per atom. At worst it was 6.6 times the measured one in SrBi₂Ta₂O₉ and 3.5 times in Sn₂P₂S₆, or 1.9 and 2.3 times other published values, which we took up only after seeing those misses. No measurement tests the barrier or the field."}, "notes": ["The polarisation by this route is the change from the reference, a non-polar structure halfway to the reversed crystal, on the one branch that the Berry phase follows over 7 points of a path from there to the crystal, which are interpolated and not relaxed. It is the charge that this route carries, and one that moves other atoms, or turns whole molecules, can give another size or the opposite sign.", "The reference was relaxed with its symmetry held, and is given with its own axes, origin and order of sites.", "The ideal field comes from the path's steepest slope of the energy against the polarisation, with the whole crystal turning over at once. Real crystals switch at far lower fields, by moving the walls between domains, if they don't break down first.", "The remaining notes are on the crystal's structure and ground state.", "The gap in r²SCAN is typically 20 to 30% too narrow, by our tests."], "caution": "Some of these results are doubtful; see the notes after them.", "structure": {"cell": {"a": 14.347, "b": 16.776, "c": 5.308}, "sites": [["Ca", "2a", 0, 0, 0], ["Ca", "4d", 0.2401, 0, 0.0519], ["Ca", "4e", 0, 0.4022, 0.0957], ["Ca", "8f", 0.1295, 0.2097, 0.0382], ["Ga", "4d", 0.3878, 0, 0.612], ["Ga", "4e", 0, 0.2624, 0.5321], ["Ga", "8f", 0.1088, 0.0941, 0.5149], ["Ga", "8f", 0.2005, 0.3346, 0.565], ["O", "2b", 0, 0.5, 0.7801], ["O", "4c", 0.25, 0.25, 0.7611], ["O", "4d", 0.1021, 0, 0.343], ["O", "4d", 0.3914, 0, 0.2727], ["O", "4e", 0, 0.1543, 0.4039], ["O", "4e", 0, 0.2718, 0.8691], ["O", "8f", 0.1006, 0.3048, 0.3646], ["O", "8f", 0.1133, 0.0899, 0.8506], ["O", "8f", 0.1697, 0.4149, 0.7782], ["O", "8f", 0.207, 0.1393, 0.3413]], "relaxed_in": "r²SCAN", "starting_structure": "a measured one from the Crystallography Open Database"}, "values": {"spontaneous_polarisation_μC_per_cm2": null, "switching_barrier_upper_bound_meV_per_atom": 206, "polar_well_depth_upper_bound_meV_per_atom": 68.8, "ideal_switching_field_upper_bound_MV_per_cm": 598, "polarisation_by_this_route_μC_per_cm2": 15.2, "its_components_along_the_axes_μC_per_cm2": {"c": -15.2}, "quanta_between_branches_μC_per_cm2": {"c": 13.3}, "shifts_along_the_polarisation_Å": {"Ca1": 0.15, "Ca2": 0.24, "Ca3": 0.06, "Ca4": 0.07, "Ga1": 0.01, "Ga2": 0.21, "Ga3": 0.24, "Ga4": -0.02, "O1": 0.06, "O2": -0.04, "O3": 0.11, "O4": 0.17, "O5": 0.06, "O6": 0.19, "O7": 0.29, "O8": -0.2, "O9": -0.11, "O10": -0.25}, "reference_band_gap_eV": 2.77, "reference_energy_above_the_crystal_meV_per_atom": 68.8, "reference_structure": {"space_group": "P-1", "cell": {"a": 5.377, "b": 10.83, "c": 11.083, "alpha": 83.37, "beta": 88.13, "gamma": 88.31}, "sites": [["Ca", "1a", 0, 0, 0], ["Ca", "2i", 0.0077, 0.0734, 0.3407], ["Ca", "2i", 0.0426, 0.6547, 0.9002], ["Ca", "2i", 0.058, 0.7671, 0.2389], ["Ca", "2i", 0.0799, 0.6327, 0.5367], ["Ga", "2i", 0.4277, 0.5494, 0.0985], ["Ga", "2i", 0.4335, 0.0552, 0.8158], ["Ga", "2i", 0.4338, 0.3975, 0.6348], ["Ga", "2i", 0.4484, 0.124, 0.541], ["Ga", "2i", 0.4674, 0.3117, 0.2952], ["Ga", "2i", 0.4887, 0.1956, 0.0361], ["O", "1h", 0.5, 0.5, 0.5], ["O", "2i", 0.0976, 0.4068, 0.6448], ["O", "2i", 0.199, 0.7145, 0.7047], ["O", "2i", 0.2335, 0.9612, 0.1787], ["O", "2i", 0.2454, 0.1006, 0.6823], ["O", "2i", 0.2625, 0.4725, 0.978], ["O", "2i", 0.2684, 0.1597, 0.9234], ["O", "2i", 0.2678, 0.9697, 0.4857], ["O", "2i", 0.2803, 0.2363, 0.4232], ["O", "2i", 0.2834, 0.9066, 0.8814], ["O", "2i", 0.2844, 0.7039, 0.0632], ["O", "2i", 0.3226, 0.2663, 0.1589], ["O", "2i", 0.3651, 0.7389, 0.3844], ["O", "2i", 0.4211, 0.4923, 0.2585]]}}, "ground_state": {"method": "r²SCAN", "program": "dft", "energy_above_hull_meV_per_atom": 0, "magnetic_order": "none"}, "notes_on_the_results": {"notes": ["The polarisation is given as this route's and not as the crystal's, since the route carries so little charge for its barrier that a field is unlikely to drive it.", "The shifts of the crystal's sites run from the reference to the crystal, and are measured from the mean of the O atoms. The largest shift in any direction is 1.61 Å, of Ca.", "The path has a hump, 45% of the way from the crystal to the reference. It may be far smaller or absent on a better path, and another route could be easier. Without the hump, the barrier would be the reference's own height.", "The path has a gap at every point that was calculated."]}, "run_times": {"this_property": ["The learned potential PET-OMat, screening of polarisation-switching paths (48 atoms, 2 paths): 32 s on 4 vCPUs (AMD EPYC).", "r²SCAN relaxation, 2 runs (48 atoms, 16 k-points): 2.4 min (15 steps) and 4.5 min (14 steps) on 16 vCPUs.", "r²SCAN single point, 2 runs (48 atoms): 57 s (63 k-points) and 61 s (72 k-points) on 16 vCPUs (Intel Xeon).", "r²SCAN single point with band energies, 2 runs (48 atoms, 16 k-points): 31 s (bands at 14 k-points) and 85 s (bands at 79 k-points) on 16 vCPUs (Intel Xeon).", "r²SCAN single point with Berry-phase polarisation, 7 runs (48 atoms, 45 k-points): 2.5 to 8.8 min each on 16 vCPUs, summing to 40 min.", "Together these used 14 vCPU-hours."]}}